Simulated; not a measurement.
{"material": "amorphous SiO₂/largely crystalline HfO₂ with an oxide layer of U", "family": "dipole layers between amorphous silica and largely crystalline hafnia", "design": {"dopant": "U", "codopant": null, "share": 50}, "added_cations_1e14_per_cm2": {"U": 7.26}, "method": "Learned potentials made this structure. NEP89 quenched the two films, and PET-MAD relaxed them, and then, with every mass set to 25 u, melted the middle of the stack at 5000 K, held it at 3200 K for 4.5 ps, cooled it to 1400 K in 9 ps and then to 100 K, and relaxed it. r²SCAN at 500 eV (PAW, Γ point, dipole correction) then relaxed it for up to 12 steps, towards 0.12 eV/Å. Atoms tagged 0 stayed where the potentials put them, and those tagged 2 moved as one body. The undoped stacks' and crystalline oxides' values were calculated beforehand in the DFT code, with the same PAW files. A threshold shift is the vacuum step of a blank, which is the same stack with a layer of HfO₂, less this stack's.", "check_against_measurements": "This method missed its check: for six elements, differences between mean shifts were 0.32 V off, where 0.25 was allowed and predicting no change gives 0.44. That supports a large change's direction, and not its size. The other quantities are unchecked. No measured shift was compared for U.", "limits": "There is no silicon channel, gate metal or fixed charge, and the layer was put at the interface by hand. The potentials have no explicit long-range electrostatics. PET-MAD's energies favour large dipoles more than r²SCAN's do, so it probably exaggerates differences between layers. The slab's free faces can set its gap. The melt's height is fixed by an assumed volume for each oxide, which the added thickness mostly repeats.", "note": "This is one small glass. Its step scatters from glass to glass by 0.6 to 1.2 V, depending on the layer, so only the mean of many is a prediction. A state's shares are as the DFT code divides it among the atoms, and another division would give other shares.", "zero_of_the_shifts": "The blank only adds HfO₂ to HfO₂, which should shift nothing, yet its vacuum step lies 0.26 ± 0.05 V from that of the stack with no layer, for an unknown cause. So the zero of these shifts is unsure by about that much, and those from the blank were mostly more negative than the measured ones.", "threshold_shift_of_all_cells_V": {"mean": -0.264, "standard_error": 0.067, "cells": 119, "mean_from_the_stack_with_no_layer": -0.005}, "r2SCAN": {"vacuum_step_hafnia_less_silica_eV": -1.855, "slab_gap_eV": 1.412, "highest_filled_state_shares": {"O": 0.92, "Si": 0.0, "Hf": 0.06, "U": 0.02}, "lowest_empty_state_shares": {"O": 0.11, "Si": 0.0, "Hf": 0.01, "U": 0.88}, "threshold_shift_V": 0.165, "largest_force_left_eV_per_angstrom": 2.074, "dopants": {"U": {"effective_coordination_number": 4.65, "oxygen_bond_angstrom": 2.034, "share_of_its_oxygens_on_Si": 0.13, "share_of_its_oxygens_on_Hf": 0.66}}, "Si_O_Si_bridges": 45, "oxygens_on_one_Si": 6, "O_O_bonds": 0}, "structure_from_the_learned_potentials": {"cell_angstrom": [10.5, 10.5, 31.0], "elements": "O O O O O O O O O Si O O Si Si O Si Si Si O O O O O O O Si O O O O O Si O O O O O O O O O O Si Si Si O Si O O O Si O O O Si Si O O Si Si Si O Si O Si Si O O Si O Si Si O Hf O O O O O O O Hf Hf O O O Hf Hf O Hf O O O Hf Hf O Hf O O O Hf O O O O O O Hf O O O O Hf O O Hf O Hf Hf O O O O Hf O Hf O O O O O Hf O Hf Hf O Hf Hf O Hf O Hf O O O O O O O O U U O O O U O O O O O O U O O O U O O O O U O U O U", "tags": "10010001001010111010110111011000110111100011001000000010111011111011000022212112122111212112221111111212121121222111112212211211122222122122212211111111111111111111111111111111", "positions_angstrom": [[2.376, 2.744, 10.338], [7.977, 2.748, 7.063], [0.426, 9.484, 7.645], [2.546, 9.875, 12.417], [2.584, 2.646, 5.935], [4.185, 0.449, 6.396], [9.515, 9.741, 5.458], [1.583, 5.798, 10.023], [2.039, 4.202, 7.961], [7.746, 1.691, 8.258], [0.016, 9.992, 12.565], [6.371, 1.012, 7.801], [3.231, 1.952, 9.221], [0.568, 9.525, 6.018], [6.801, 8.943, 21.914], [5.094, 4.364, 9.431], [1.493, 5.96, 11.627], [9.56, 9.828, 8.433], [6.227, 10.201, 10.525], [1.297, 8.131, 5.521], [8.411, 6.08, 10.412], [3.985, 0.698, 9.878], [8.597, 4.931, 5.821], [8.621, 8.338, 11.81], [7.447, 2.056, 9.804], [2.303, 2.971, 11.955], [0.085, 3.268, 6.433], [5.946, 3.997, 13.603], [5.111, 4.227, 11.043], [8.351, 9.051, 7.677], [9.152, 0.88, 8.263], [5.559, 10.349, 7.054], [3.73, 2.788, 12.686], [10.492, 6.414, 11.989], [2.138, 6.81, 7.697], [4.804, 3.01, 15.893], [9.834, 9.561, 9.983], [1.519, 7.078, 16.394], [1.325, 1.801, 12.484], [9.245, 4.48, 8.405], [2.243, 1.184, 8.087], [7.773, 6.522, 7.772], [8.934, 6.758, 11.799], [3.341, 8.533, 11.966], [9.147, 3.828, 6.897], [1.614, 5.299, 5.638], [5.256, 3.27, 12.368], [8.038, 7.598, 5.436], [1.598, 0.23, 5.685], [6.657, 4.666, 9.032], [1.607, 3.85, 6.443], [4.051, 5.562, 8.955], [10.165, 6.702, 6.801], [6.602, 9.758, 5.914], [6.988, 1.055, 11.023], [1.216, 6.734, 6.362], [1.247, 5.395, 18.303], [4.305, 8.821, 18.571], [4.829, 9.828, 9.788], [2.69, 1.112, 6.518], [7.869, 7.127, 14.544], [2.483, 7.158, 12.087], [9.33, 9.75, 11.521], [3.906, 8.682, 10.446], [1.346, 0.274, 13.054], [8.066, 5.465, 8.953], [4.442, 2.992, 8.763], [8.335, 0.499, 11.706], [8.619, 6.443, 6.399], [5.19, 9.317, 8.286], [2.451, 5.576, 8.709], [8.099, 9.102, 6.065], [5.489, 3.775, 23.747], [4.019, 7.275, 25.134], [2.723, 2.028, 25.509], [4.158, 8.755, 21.385], [5.166, 9.025, 25.56], [6.885, 5.502, 21.785], [6.864, 2.05, 21.903], [8.018, 3.776, 23.557], [4.762, 7.104, 16.746], [6.605, 5.525, 24.038], [1.355, 2.028, 24.035], [1.754, 1.974, 21.96], [7.887, 3.876, 16.044], [7.439, 9.22, 17.637], [1.356, 9.027, 24.032], [2.011, 3.554, 17.856], [10.417, 2.025, 25.561], [2.9, 0.406, 21.434], [6.569, 7.281, 19.893], [2.724, 9.03, 25.507], [2.722, 5.531, 25.508], [4.019, 0.275, 25.137], [8.405, 3.76, 21.461], [1.777, 0.042, 19.737], [3.045, 3.608, 21.386], [4.2, 5.536, 21.611], [5.658, 1.279, 17.968], [10.425, 9.055, 17.926], [5.667, 9.119, 20.042], [2.769, 7.277, 23.55], [1.664, 9.06, 21.898], [5.164, 5.524, 25.56], [9.598, 3.91, 19.551], [7.973, 5.528, 25.514], [9.37, 9.08, 21.697], [5.763, 5.28, 19.749], [0.239, 3.778, 23.748], [6.907, 0.231, 20.061], [0.24, 7.277, 23.747], [10.417, 9.027, 25.56], [9.27, 7.276, 25.14], [4.419, 5.967, 14.467], [9.388, 2.105, 21.738], [8.964, 7.866, 17.461], [4.542, 3.659, 19.856], [5.682, 1.972, 20.172], [4.018, 3.774, 25.138], [8.019, 0.277, 23.555], [9.4, 5.632, 21.461], [7.975, 2.029, 25.515], [8.02, 7.276, 23.556], [3.977, 0.115, 17.729], [1.669, 5.546, 21.754], [6.606, 2.027, 24.04], [4.251, 1.989, 21.708], [3.881, 6.351, 19.268], [0.283, 2.742, 17.084], [2.769, 0.277, 23.551], [5.491, 0.277, 23.748], [9.272, 0.275, 25.138], [0.24, 0.277, 23.744], [1.354, 5.528, 24.034], [10.41, 5.833, 19.687], [5.166, 2.026, 25.564], [6.607, 9.026, 24.037], [8.338, 0.446, 21.497], [5.493, 7.276, 23.747], [9.269, 3.776, 25.141], [7.974, 9.029, 25.513], [8.017, 7.293, 21.431], [2.766, 3.777, 23.553], [10.416, 5.527, 25.562], [9.484, 0.247, 16.102], [6.101, 1.929, 12.013], [1.384, 0.434, 14.658], [9.152, 5.873, 17.951], [1.774, 4.485, 12.25], [1.42, 7.454, 19.827], [0.789, 0.575, 16.678], [4.901, 8.079, 14.857], [9.081, 7.516, 15.529], [8.189, 6.318, 13.18], [4.318, 0.418, 19.875], [5.466, 4.662, 15.608], [7.015, 1.471, 15.15], [2.612, 1.638, 17.389], [7.111, 3.603, 19.881], [9.248, 7.581, 19.69], [6.333, 4.943, 17.887], [9.605, 0.314, 19.833], [7.116, 0.389, 16.543], [4.708, 8.464, 12.827], [3.118, 8.336, 14.996], [8.208, 1.854, 17.855], [0.247, 9.288, 20.073], [6.937, 8.487, 14.442], [1.967, 3.377, 19.78], [3.332, 4.826, 16.988], [2.177, 9.741, 16.977], [2.868, 6.848, 17.559], [5.105, 10.022, 16.111], [8.542, 3.784, 17.774], [6.808, 6.215, 15.385], [2.984, 7.09, 21.358]]}, "structure_after_r2SCAN": {"cell_angstrom": [10.5, 10.5, 31.0], "elements": "O O O O O O O O O Si O O Si Si O Si Si Si O O O O O O O Si O O O O O Si O O O O O O O O O O Si Si Si O Si O O O Si O O O Si Si O O Si Si Si O Si O Si Si O O Si O Si Si O Hf O O O O O O O Hf Hf O O O Hf Hf O Hf O O O Hf Hf O Hf O O O Hf O O O O O O Hf O O O O Hf O O Hf O Hf Hf O O O O Hf O Hf O O O O O Hf O Hf Hf O Hf Hf O Hf O Hf O O O O O O O O U U O O O U O O O O O O U O O O U O O O O U O U O U", "tags": "10010001001010111010110111011000110111100011001000000010111011111011000022212112122111212112221111111212121121222111112212211211122222122122212211111111111111111111111111111111", "positions_angstrom": [[2.342, 2.606, 10.407], [7.977, 2.748, 7.063], [0.426, 9.484, 7.645], [2.523, 9.764, 12.374], [2.584, 2.646, 5.935], [4.185, 0.449, 6.396], [9.515, 9.741, 5.458], [1.578, 5.741, 10.03], [2.039, 4.202, 7.961], [7.746, 1.691, 8.258], [0.011, 9.923, 12.514], [6.371, 1.012, 7.801], [3.229, 1.883, 9.259], [0.568, 9.525, 6.018], [6.57, 7.855, 21.874], [5.097, 4.361, 9.454], [1.467, 5.865, 11.628], [9.56, 9.828, 8.433], [6.287, 10.137, 10.469], [1.297, 8.131, 5.521], [8.429, 6.079, 10.392], [3.955, 0.592, 9.889], [8.597, 4.931, 5.821], [8.624, 8.241, 11.929], [7.471, 2.031, 9.818], [2.281, 2.873, 12.01], [0.085, 3.268, 6.433], [6.019, 3.66, 13.646], [5.151, 4.204, 11.086], [8.351, 9.051, 7.677], [9.152, 0.88, 8.263], [5.559, 10.349, 7.054], [3.732, 2.768, 12.714], [10.489, 6.353, 12.016], [2.138, 6.81, 7.697], [4.907, 2.292, 15.852], [9.745, 9.474, 9.985], [0.881, 6.326, 17.164], [1.375, 1.696, 12.649], [9.245, 4.48, 8.405], [2.243, 1.184, 8.087], [7.773, 6.522, 7.772], [8.926, 6.662, 11.812], [3.343, 8.417, 12.029], [9.147, 3.828, 6.897], [1.614, 5.299, 5.638], [5.256, 3.152, 12.331], [8.038, 7.598, 5.436], [1.598, 0.23, 5.685], [6.657, 4.666, 9.032], [1.607, 3.85, 6.443], [4.051, 5.562, 8.955], [10.165, 6.702, 6.801], [6.602, 9.758, 5.914], [7.008, 0.99, 10.99], [1.216, 6.734, 6.362], [1.498, 4.342, 18.668], [4.08, 7.775, 18.47], [4.861, 9.762, 9.807], [2.69, 1.112, 6.518], [7.914, 6.597, 14.576], [2.494, 7.032, 12.095], [9.287, 9.655, 11.533], [4.091, 8.573, 10.596], [1.342, 0.13, 13.062], [8.066, 5.465, 8.953], [4.424, 2.962, 8.861], [8.316, 0.423, 11.74], [8.619, 6.443, 6.399], [5.19, 9.317, 8.286], [2.451, 5.576, 8.709], [8.099, 9.102, 6.065], [5.247, 2.691, 23.706], [3.778, 6.191, 25.093], [2.482, 0.944, 25.468], [3.967, 7.733, 21.346], [4.924, 7.941, 25.518], [6.681, 4.427, 21.67], [6.683, 0.994, 21.835], [7.777, 2.692, 23.516], [4.766, 5.982, 16.82], [6.364, 4.441, 23.996], [1.113, 0.944, 23.993], [1.577, 0.882, 21.919], [7.85, 2.972, 16.057], [7.549, 8.134, 17.464], [1.114, 7.943, 23.991], [1.94, 2.587, 17.802], [10.175, 0.941, 25.52], [2.766, -0.671, 21.398], [6.552, 6.28, 19.811], [2.483, 7.946, 25.465], [2.481, 4.447, 25.467], [3.777, -0.809, 25.096], [8.272, 2.694, 21.447], [1.72, -1.034, 19.644], [2.856, 2.478, 21.352], [3.951, 4.428, 21.876], [5.555, 0.174, 17.877], [10.247, 8.357, 17.952], [5.495, 8.034, 20.018], [2.528, 6.193, 23.508], [1.426, 8.097, 21.872], [4.922, 4.44, 25.518], [9.592, 2.857, 19.656], [7.732, 4.444, 25.472], [9.142, 8.008, 21.631], [5.701, 4.283, 19.788], [-0.003, 2.693, 23.706], [6.77, -0.866, 20.006], [-0.002, 6.193, 23.705], [10.176, 7.943, 25.518], [9.028, 6.192, 25.098], [4.629, 5.526, 14.254], [9.196, 1.05, 21.83], [9.271, 6.714, 17.381], [4.49, 2.694, 19.925], [5.561, 0.932, 20.112], [3.776, 2.69, 25.096], [7.778, -0.808, 23.514], [9.21, 4.614, 21.512], [7.734, 0.944, 25.473], [7.779, 6.191, 23.514], [3.801, -0.865, 17.76], [1.414, 4.379, 21.538], [6.365, 0.943, 23.998], [4.105, 0.908, 21.661], [3.92, 5.39, 19.573], [0.181, 1.87, 17.117], [2.527, -0.807, 23.51], [5.249, -0.807, 23.706], [9.03, -0.809, 25.097], [-0.001, -0.808, 23.702], [1.113, 4.444, 23.992], [10.439, 4.729, 19.852], [4.924, 0.942, 25.523], [6.365, 7.942, 23.996], [8.154, -0.604, 21.489], [5.251, 6.192, 23.705], [9.027, 2.692, 25.1], [7.733, 7.945, 25.471], [7.916, 6.274, 21.377], [2.525, 2.693, 23.512], [10.175, 4.443, 25.521], [9.452, -0.697, 15.837], [6.02, 1.798, 11.929], [1.374, 0.049, 14.676], [9.249, 4.698, 17.888], [1.718, 4.385, 12.259], [1.387, 6.504, 19.895], [0.64, -0.33, 16.624], [4.826, 7.197, 14.937], [9.256, 6.779, 15.428], [8.126, 6.024, 13.083], [4.212, -0.636, 19.822], [5.763, 3.862, 15.754], [6.781, 0.435, 15.21], [2.507, 0.671, 17.29], [7.068, 2.494, 19.767], [9.291, 6.475, 19.632], [6.331, 3.994, 17.883], [9.565, -0.621, 19.973], [7.119, -0.777, 16.458], [4.474, 8.323, 13.19], [2.889, 6.876, 15.446], [8.182, 0.8, 17.725], [0.131, 8.293, 20.085], [6.99, 7.944, 14.677], [2.039, 1.986, 19.645], [3.061, 3.992, 16.758], [2.034, 8.822, 16.811], [2.806, 5.941, 17.387], [4.872, 8.934, 16.077], [8.519, 2.734, 17.831], [6.997, 5.557, 15.446], [2.898, 5.956, 21.27]]}, "run_times": ["melt and quench of 2 cells with the learned potential PET-MAD, 64 runs (176 atoms): 2,322 to 5,152 s each on 4 vCPUs (AMD EPYC, Intel Xeon).", "r²SCAN relaxation, 127 runs (176 atoms): 468 to 9,899 s each on 16 vCPUs (AMD EPYC, Intel Xeon).", "HSE06 single point, 4 runs (176 atoms): 691 to 1,403 s each on 16 vCPUs (AMD EPYC, Intel Xeon)."]}